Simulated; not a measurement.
{"formula": "Cd2GeSiAs4", "space_group": "I-4", "property": "electric field gradients and quadrupole couplings", "method": {"name": "r²SCAN+rVV10", "program": "dft", "known_error": "In our tests on 74 crystals, 83 quadrupole couplings of various elements lay typically 10% from the measured ones, and within 25% four times in five, though small ones can be far off."}, "notes": ["The gradients are for atoms at rest. Vzz is the tensor's principal value of largest size. A coupling is the size of eQVzz/h, for the isotope's tabulated quadrupole moment Q (Stone, IAEA, INDC(NDS)-0833, 2021). A site's number counts its element's sites in the structure's order."], "caution": "Some of these results are doubtful; see the notes after them.", "values": {"sites": {"Cd1": {"Vzz_1e21_V_per_m2": 4.09, "asymmetry": 0.0}, "Cd2": {"Vzz_1e21_V_per_m2": 6.32, "asymmetry": 0.0}, "Ge": {"Vzz_1e21_V_per_m2": 0.091, "asymmetry": 0.0, "isotope": "73Ge", "quadrupole_coupling_size_MHz": 0.43, "highest_NQR_line_MHz": 0.072}, "Si": {"Vzz_1e21_V_per_m2": 0.167, "asymmetry": 0.0}, "As": {"Vzz_1e21_V_per_m2": -14.9, "asymmetry": 0.86, "Vzz_axis": "at 86° to its shortest bond (to Si)", "isotope": "75As", "quadrupole_coupling_size_MHz": 112, "highest_NQR_line_MHz": 62.5}}}, "structure": {"cell": {"a": 5.925, "c": 11.07}, "sites": [["Cd", "2a", 0, 0, 0], ["Cd", "2c", 0, 0.5, 0.25], ["Ge", "2b", 0, 0, 0.5], ["Si", "2d", 0, 0.5, 0.75], ["As", "8g", 0.2159, 0.2557, 0.6278]], "relaxed_in": "r²SCAN+rVV10", "starting_structure": "a calculated one from the Open Quantum Materials Database"}, "ground_state": {"method": "r²SCAN+rVV10", "program": "dft", "energy_above_hull_meV_per_atom": 0, "magnetic_order": "none"}, "notes_on_the_results": {"notes": ["By Löwdin's projections, As's p orbital along the axis of Vzz holds 1.59 electrons, and the two across it 1.20 each on average. These counts move charge from anions to cations, so they compare only between sites with like neighbours, and to about 0.03 electron. They can explain a change of tens of percent in a gradient, but no smaller one.", "Where the asymmetry is near 1, Vzz's sign and axis say little.", "The remaining notes are on the crystal's structure and ground state.", "At its size, the gap in r²SCAN+rVV10 is typically 20 to 40% too narrow, by our tests, and can be under half the real one."]}, "run_times": {"this_property": ["r²SCAN+rVV10 single point with electric field gradients (8 atoms, 200 k-points): 34 s on 4 vCPUs (AMD EPYC).", "r²SCAN+rVV10 single point (8 atoms, 200 k-points): 39 s on 4 vCPUs (Intel Xeon).", "Together these used 4.9 vCPU-minutes."]}}